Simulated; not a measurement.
{"formula": "Mg4MnPt5", "space_group": "P4/mmm", "property": "orbital make-up of the electronic states", "method": {"name": "r²SCAN, with Löwdin's projections of the states", "program": "our DFT code", "known_error": "In our tests on 61 crystals, our DFT code and VASP agreed within 0.05 eV on a centre and 1 point on a share nine times in ten, but another choice of orbitals often changes a share by 10 to 60% of itself, and typically moves a centre by 0.1 eV, or by 0.3 for an early metal's d and 0.7 for a metal's p."}, "notes": ["Our DFT code projects the states on free atoms' orbitals, made orthogonal by Löwdin's method, and our own script averages over energy, so counts and shares are approximate.", "A shell's centre is the mean energy of the middle 80% of its filled states, over all its element's atoms, and its marks are the means around their 10% and 90% points. Its count includes its share of the bonds, so a formally empty shell has one too.", "Energies are from the Fermi level, and states are counted down to −12 eV. A shell may have gaps between its marks, so its centre is a mean and needn't be a level. Weight in a distant band can pull a mark far out, and the centre too.", "Densities of states are of both spins, and are converged to about 5%, except beside narrow peaks and in dips. Those at the Fermi level are averaged over about 0.1 eV, so beside a steep edge they take in its tail.", "These states are calculated without spin–orbit coupling, which would split Pt 5d.", "The remaining notes are on the crystal's structure and ground state.", "r²SCAN can give a metal moments that are too large, or that the real one lacks, and can choose the wrong order."], "caution": "Some of these results are doubtful; see the notes after them.", "structure": {"cell": {"a": 2.944, "c": 17.693}, "sites": [["Mg", "2g", 0, 0, 0.1993], ["Mg", "2g", 0, 0, 0.3997], ["Mn", "1a", 0, 0, 0], ["Pt", "1d", 0.5, 0.5, 0.5], ["Pt", "2h", 0.5, 0.5, 0.0981], ["Pt", "2h", 0.5, 0.5, 0.2995]], "relaxed_in": "r²SCAN", "starting_structure": "a calculated one from the Alexandria database"}, "values": {"filled_shells": {"Mn 3d": {"electrons_per_atom": 5.5, "centre_eV": -3.18, "lower_mark_eV": -5.1, "upper_mark_eV": -1.3}, "Pt 5d": {"electrons_per_atom": 9.3, "centre_eV": -3.29, "lower_mark_eV": -5.0, "upper_mark_eV": -1.6}}, "states_at_the_fermi_level_per_eV_per_atom": 0.22, "mean_states_per_eV_per_atom_in_ranges_from_the_fermi_level": {"−1.5 to 0 eV": 0.43, "−0.3 to 0 eV": 0.28, "0 to 0.3 eV": 0.17, "0 to 1.5 eV": 0.28}, "shares_at_the_fermi_level_percent": {"Pt 5d": 28, "Mn 3d": 9, "the rest": 63}, "states_at_the_fermi_level_per_eV_per_atom_of_its_element": {"Mn 3d": 0.2, "Pt 5d": 0.12}}, "ground_state": {"method": "r²SCAN", "program": "our DFT code", "energy_above_hull_meV_per_atom": 10, "magnetic_order": "antiferromagnetic"}, "notes_on_the_results": {"notes": ["Within 1.5 eV of the Fermi level the density of states, per eV and atom and averaged over about 0.1 eV, is highest (0.77) at the lower end of that range. Within 1.5 eV of the Fermi level it is lowest (0.16) at +0.20 eV.", "The rest of the states lies in shells that aren't named, such as most elements' outer s, or in no orbital, as between the atoms. At the Fermi level it is so large that the named shells are a poor description. Most metals' empty p shells aren't projected on, so their neighbours' counts and shares take in part of that weight."]}, "run_times": {"this_property": ["Our DFT code, r²SCAN single point with density of states (20 atoms, 9×9×9 k-mesh, 16×16×16 k-mesh for the density of states, spin-polarised): 3.5 min on 16 vCPUs (AMD EPYC)."]}}